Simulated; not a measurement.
{"formula": "Sr2Pd6Ge", "space_group": "Fm-3m", "property": "electric field gradients and quadrupole couplings", "method": {"name": "r²SCAN", "program": "our DFT code", "known_error": "In our tests on 74 crystals, 83 quadrupole couplings of various elements lay typically 10% from the measured ones, and within 25% four times in five, though small ones can be far off."}, "notes": ["The gradients are for atoms at rest. Vzz is the tensor's principal value of largest size. A coupling is the size of eQVzz/h, for the isotope's tabulated quadrupole moment Q (Stone, IAEA, INDC(NDS)-0833, 2021).", "The gradient at Pd is what is left of large parts that cancel. In our repeats of gradients over 0.3 × 10²¹ V/m² that passed our other checks, our DFT code's and VASP's sizes differed by over a quarter at 3 of 36 sites of Pd and 12 of 55 of Pt."], "caution": "The crystal's structure or ground state is in some doubt; see the notes after the results.", "structure": {"cell": {"a": 8.824}, "sites": [["Sr", "8c", 0.25, 0.25, 0.25], ["Pd", "24e", 0.2755, 0, 0], ["Ge", "4a", 0, 0, 0]], "relaxed_in": "r²SCAN", "starting_structure": "a guess, made by putting other elements into another crystal's structure, and relaxing or resizing it with learned potentials"}, "values": {"sites": {"Sr": {"Vzz_1e21_V_per_m2": 0.0}, "Pd": {"Vzz_1e21_V_per_m2": -4.76, "asymmetry": 0.0, "Vzz_axis": "along ⟨100⟩ (towards a neighbouring Ge)", "isotope": "105Pd", "quadrupole_coupling_size_MHz": 76.0, "highest_NQR_line_MHz": 22.8}, "Ge": {"Vzz_1e21_V_per_m2": 0.0}}}, "ground_state": {"method": "r²SCAN", "program": "our DFT code", "energy_above_hull_meV_per_atom": 0, "magnetic_order": "none"}, "notes_on_the_results": {"notes": ["Among the atoms of Pd, Vzz lies along 3 different directions.", "By Löwdin's projections, Pd's d orbitals hold 9.39 electrons, and dxy + dx²−y² − (dxz + dyz)/2 − dz² is +0.16, with z along the axis of Vzz. These counts move charge from anions to cations, so they compare only between sites with like neighbours, and to about 0.03 electron. A positive imbalance makes Vzz more positive, but uneven p orbitals, which aren't counted, often outweigh it.", "The remaining notes are on the crystal's structure and ground state.", "Learned potentials relaxed some other structures of this formula and put them higher, and DFT didn't calculate them, so one may still be lower."]}, "run_times": {"this_property": ["Our DFT code, r²SCAN single point with electric field gradients, 2 runs (9 atoms): 13 s (10×10×10 k-mesh) and 20 s (13×13×13 k-mesh) on 4 vCPUs (AMD EPYC).", "Our DFT code, r²SCAN single point (9 atoms, 8×8×8 k-mesh): 14 s on 4 vCPUs (AMD EPYC).", "Together these used 3.1 vCPU-minutes."]}}